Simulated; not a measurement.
{"molecule": "TaOCl2", "what": "The cross section and rate for the ionisation of dichlorooxotantalum by electrons, with its polarisability, in the gas", "formula": "Cl2OTa", "about": "Each species is calculated as one molecule in vacuum, in its lowest form found. Molecules are chosen to fill series, and some have never been made.", "series": ["The ions of MOCl2, in the gas", "The ions of Ta(O)X2, in the gas", "The ions of TaOClₙ, in the gas"], "method": {"structure": "The lowest form found of the neutral, a doublet, from starts that the learned potential OrbMol-v2 proposed. It was relaxed in ωB97X-D3(BJ), in PySCF.", "cross_section": "The binary-encounter-Bethe (BEB) model of Kim and Rudd (Phys. Rev. A 50, 3954), a formula with no fitted constant, on the binding and kinetic energies of Hartree–Fock orbitals from PySCF 2.15.1. Those are in def2-TZVP. The level with the largest share (99%) of the orbital that ωB97X-D3(BJ)'s ion lacks is moved to ωB97M-V's vertical ionisation energy, as is any that lies above that, and the others keep Hartree–Fock's energies, which are often too deep. The rates depend strongly on those levels, so they're rougher than the peak. It's the total over all the ions that a collision gives, but leaves out excitation followed by autoionisation. Orbitals of like energies are listed together. Atoms beyond Ne have that basis uncontracted, and SBKJC core potentials, after Huo and Kim (Chem. Phys. Lett. 319, 576). Ionisation from those cores is left out.", "on_G₀W₀'s_levels": "The same sum, on ωB97X-D3(BJ)'s orbitals in that basis, with their binding energies from PySCF's G₀W₀ (density-fitted, by analytic continuation), and with no level moved. Each estimates a band of the photoelectron spectrum, without spin–orbit coupling, though beyond about 20 eV a real band often breaks up into satellites. Levels that DFT puts deeper than 40 eV only keep DFT's energies, and are marked so. A level's make-up is Löwdin's, in the free atoms' orbitals. Each spin has levels of its own, which only roughly stand for the ion's multiplets.", "dipole_and_polarisability": "ωB97M-V without its VV10 term, in PySCF, with all electrons in x2c-TZVPPall and diffuse functions. The polarisability is the electronic part alone, from the dipole in small static fields."}, "checks_against_measurements": ["On 1 measured peak cross section of a transition metal's compound, BEB on Hartree–Fock's levels is off by 0.30 Å² (2.0%), but that is too few to judge. BEB on G₀W₀'s levels is off by 9.7%.", "The rates, and the cross sections away from the peak, aren't checked.", "On 23 measured first photoelectron bands of transition metals' compounds (mostly closed shells), G₀W₀ is off by a mean of 0.25 eV (2.6%) and at most 0.7 eV, which passes the limit of 5% that was set beforehand. Their deeper levels aren't checked.", "On 16 measured polarisabilities (of hydrides, halides, three metallocenes and OsO4), ωB97M-V is off by a mean of 0.31 Å³ (3.6%), which passes the limit of 6% that was set beforehand, as do its trends. It had no case like this one, so this counts as unchecked."], "vertical_ionisation_energy_eV": {"ωB97M-V": 9.17, "PBE0-D3(BJ)": 9.17, "r²SCAN-D4": 9.18, "B2GP-PLYP-D3(BJ)": 9.05, "CCSD(T)": 9.1}, "Hartree–Fock_orbitals_[binding_eV,kinetic_eV,electrons]": [[10.7, 32.7, 1, "moved to the ionisation energy"], [12.9, 38.6, 1], [13.2, 34.4, 2], [13.4, 31.5, 2], [13.6, 23.1, 2], [13.7, 29.4, 1], [13.8, 22.7, 1], [13.8, 34.4, 2], [14.5, 53.3, 1], [15.2, 54.2, 2], [15.4, 35.9, 2], [15.6, 26.3, 2], [29.9, 16.2, 4], [33.0, 79.9, 1], [33.7, 81.7, 1], [50.7, 47.0, 2], [52.4, 46.0, 4], [90.5, 35.9, 2], [559.7, 794.6, 2]], "BEB_cross_section_Å²": {"10 eV": 0.0665, "12 eV": 0.231, "15 eV": 0.997, "20 eV": 3.67, "30 eV": 7.21, "50 eV": 10.2, "70 eV": 10.9, "100 eV": 10.7, "200 eV": 8.65, "500 eV": 5.14, "1000 eV": 3.13}, "its_peak": {"eV": 78, "Å²": 10.9}, "BEB_rate_coefficient_for_Maxwellian_electrons_m³_per_s": {"kT = 2 eV": {"value": 1.8e-16, "with_the_methods'_highest_and_lowest_ionisation_energies": [1.8e-16, 1.9e-16]}, "kT = 3 eV": {"value": 1.7e-15, "with_the_methods'_highest_and_lowest_ionisation_energies": [1.7e-15, 1.7e-15]}, "kT = 5 eV": {"value": 1.2e-14, "with_the_methods'_highest_and_lowest_ionisation_energies": [1.2e-14, 1.3e-14]}, "kT = 10 eV": {"value": 7.1e-14, "with_the_methods'_highest_and_lowest_ionisation_energies": [7.1e-14, 7.1e-14]}}, "on_G₀W₀'s_levels": {"G₀W₀_levels_[binding_eV,kinetic_eV,electrons,make-up]": [[9.2, 31.5, 1, "67% Ta 5d, 28% Ta 6s"], [12.1, 40.2, 2, "58% Cl 3p, 40% O 2p"], [12.4, 39.6, 2, "65% Cl 3p, 30% O 2p"], [12.7, 29.3, 4, "82% Cl 3p"], [13.0, 22.8, 2, "85% Cl 3p"], [13.1, 47.5, 2, "57% O 2p, 26% Ta 5d"], [13.6, 48.4, 2, "46% O 2p, 29% Cl 3p"], [14.1, 35.3, 2, "45% Cl 3p, 27% Ta 5d"], [14.5, 25.2, 2, "78% Cl 3p"], [25.3, 16.6, 4, "90% Cl 3s"], [28.1, 81.7, 2, "78% O 2s"], [46.4, 46.7, 2, "99% Ta 5p", "DFT's"], [47.2, 46.0, 4, "96% Ta 5p", "DFT's"], [81.1, 36.4, 2, "98% Ta 5s", "DFT's"], [523.4, 793.9, 2, "100% O 1s", "DFT's"]], "BEB_cross_section_Å²": {"10 eV": 0.0685, "12 eV": 0.237, "15 eV": 1.64, "20 eV": 4.7, "30 eV": 8.61, "50 eV": 11.7, "70 eV": 12.5, "100 eV": 12.1, "200 eV": 9.68, "500 eV": 5.7, "1000 eV": 3.46}, "its_peak": {"eV": 74, "Å²": 12.5}, "BEB_rate_coefficient_for_Maxwellian_electrons_m³_per_s": {"kT = 2 eV": 2.5e-16, "kT = 3 eV": 2.3e-15, "kT = 5 eV": 1.6e-14, "kT = 10 eV": 8.6e-14}, "agreement": "Its first level, at 9.16 eV, is within 1% of ωB97M-V's vertical ionisation energy without its spin–orbit shift. Its peak is 14% above that on Hartree–Fock's levels, and its rate at kT = 3 eV is 35% above theirs."}, "in_ωB97M-V": {"dipole_moment_D": 1.81, "mean_polarisability_Å³": 10.4}, "atoms_in_ωB97X-D3(BJ)_Å": "Ta 0.000 0.000 0.000; O -0.431 -0.063 -1.644; Cl 1.694 1.472 0.487; Cl -1.220 -1.392 1.359", "run_times": ["ωB97X-D3(BJ) relaxations of a neutral species, with its vibrations, and its single points in four functionals and with spin–orbit coupling, and its ions at that structure, its Hartree–Fock orbitals and its dipole in small fields, in PySCF (4 atoms): 495 s on 4 vCPUs (AMD EPYC).", "ωB97X-D3(BJ) single points of a neutral and its cation, with the neutral's Hartree–Fock orbitals and G0W0 levels, in PySCF (4 atoms): 34 s on 4 vCPUs (AMD EPYC)."]}